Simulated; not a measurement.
{"formula": "BaAgTeF", "space_group": "P4/nmm", "property": "point defect", "of": {"defect": "Te vacancy"}, "method": {"name": "HSE06 supercell at one k-point, with the atoms held where r²SCAN+rVV10 left them after a search in PBEsol, and corrected for its size", "program": "VASP 6.6.1, with our DFT code for the band gap and the permittivities, and pydefect 0.10.1 for the correction", "known_error": "Seven anion vacancies' levels were 0.5 eV from measured ones on average."}, "notes": ["Charges from +2 to −4 were calculated, in a supercell of 48 atoms whose images lie 10.1 Å apart. There, at one mean-value k-point, away from Γ, VASP relaxed 20 defect structures with PBEsol, and then, with r²SCAN+rVV10, the best at each charge that the defect held. A relaxation stops, often at its first step in the second functional, once it is predicted to gain under 4 meV more in the first or 8 meV in the second, and that gain is counted. One that runs out of steps may have up to 50 meV left. The size correction (after Kumagai and Oba) uses a static permittivity of 12.3 to 13.2 by axis.", "The remaining notes are on the crystal's structure and ground state.", "r²SCAN+rVV10 puts Cu's and Ag's filled d levels too high, so such a compound's gap is typically 0.6 to 1.1 eV too narrow, and can close.", "With spin–orbit coupling a gap in r²SCAN+rVV10 is usually too narrow, so it needn't be nearer the real one than the gap without."], "caution": "Some of these results are doubtful; see the notes after them.", "structure": {"origin_choice": 2, "cell": {"a": 4.529, "c": 9.544}, "sites": [["Ag", "2a", 0.75, 0.25, 0], ["Ba", "2c", 0.25, 0.25, 0.3538], ["Te", "2c", 0.25, 0.25, 0.8129], ["F", "2b", 0.75, 0.25, 0.5]], "relaxed_in": "r²SCAN+rVV10", "starting_structure": "a calculated one from the Materials Project"}, "values": {"host_band_gap_eV": 2.52, "stable_charges": [2, 0, -1, -2], "further_charges_may_be_stable": true, "transition_levels": [{"charges": "+2/0", "above_valence_band_eV": 0.49, "below_conduction_band_eV": 2.03}, {"charges": "0/-1", "above_valence_band_eV": 2.22, "below_conduction_band_eV": 0.3}, {"charges": "-1/-2", "above_valence_band_eV": 2.31, "below_conduction_band_eV": 0.21}]}, "ground_state": {"method": "r²SCAN+rVV10", "program": "our DFT code", "energy_above_hull_meV_per_atom": 0, "magnetic_order": "none"}, "notes_on_the_results": {"notes": ["VASP then ran HSE06 on six of the defect's structures and on the perfect cell, with the atoms held. Those are the states that were stable in r²SCAN or might become so, and the hybrid hasn't tested any other charge. The valence-band top is the perfect cell's highest level, moved by r²SCAN's step from its k-point to the true top, and the gap of 2.5 eV is HSE06's by our DFT code. These values leave out spin–orbit coupling, which narrows the ground state's gap by 0.20 eV.", "As the Fermi level rises through the gap, the defect's charge goes from +2 to 0, then −1, then −2. (+2/0) lies 0.49 eV above the valence-band top and 2.03 eV below the conduction-band bottom. It takes more than one electron at once, but there the charge +1 lies 0.01 eV higher, so near that a negative U isn't shown. (0/−1) lies 2.22 eV above the valence-band top and 0.30 eV below the conduction-band bottom. (−1/−2) lies 2.31 eV above the valence-band top and 0.21 eV below the conduction-band bottom.", "Counting from the valence-band top, the study from r²SCAN+rVV10's energies, in the same gap, has (+2/+1) at 0.29 eV; (+1/0) at 0.37 eV; (0/−1) at 2.09 eV; (−1/−2) at 2.21 eV.", "At a charge of +2, its 4 nearest Ag (at first 2.88 Å away) move about 0.5 Å outwards. At a charge of 0, its 4 nearest Ag (at first 2.88 Å away) move about 0.4 Å inwards. At a charge of −1, with one unpaired electron and 52% of the atoms' spin on three Ag, one Ag atom nearby moves 2.6 Å, into the empty site, and then has 3 Ag at 2.70 to 2.76 Å and 4 Ba at 3.52 to 3.79 Å. At a charge of −2, with two unpaired electrons and 53% of the atoms' spin on four Ag, one Ag atom nearby moves 2.9 Å, into the empty site, and then has 3 Ag at 2.73 to 2.76 Å and 4 Ba at 3.41 to 3.51 Å.", "That near the conduction-band bottom, and at so high a charge, (−1/−2) may not lie in the gap at all, given the error of the correction for the cell's size.", "Each charge's spin was chosen at a k-point that splits degenerate levels, and in PBEsol unless another came close there, so a higher one may be the true one. At a charge of −1 and −2 it has in effect become Ag on Te's site beside a vacancy of Ag. No barrier to that change was calculated, so a plain vacancy may persist, with other levels. Only the nearest neighbours are listed, so longer bonds may be left out.", "The charge −1 is stable by only 0.04 eV, which is within this method's error, so it may not be stable at all. HSE06 often makes so wide a gap too narrow, by a few tenths of an eV or, in the widest, by over 2 eV, so levels may lie further from one edge or both than is given, and one just inside the true gap may be missed."]}, "run_times": {"this_property": ["Our DFT code, r²SCAN single point, 2 runs (8 atoms): 11 s (75 k-points) and 11 s (192 k-points) on 4 vCPUs (AMD EPYC).", "Our DFT code, r²SCAN single point with band energies, 2 runs (8 atoms, 75 k-points): 9 s (bands at 3 k-points) and 17 s (bands at 58 k-points) on 4 vCPUs (AMD EPYC).", "Our DFT code, HSE06 single point with band energies (8 atoms, 75 k-points, bands at 2 k-points): 44 s on 16 vCPUs (AMD EPYC).", "Our DFT code, r²SCAN single point with band energies (8 atoms, 147 k-points, bands at 4 k-points): 9 s on 4 vCPUs (AMD EPYC).", "Our DFT code, r²SCAN DFPT Γ-point phonons, permittivity and Born charges with their ground state (8 atoms, 72 k-points, further k-points of its own for the field's response): 36 s on 16 vCPUs (AMD EPYC).", "pydefect, finite-size charge corrections, 28 runs: 2 to 3 s each on 4 vCPUs, summing to 65 s.", "Its runs, timed or not, include those on the perfect crystal, and the semilocal search for the defect's structures."]}}